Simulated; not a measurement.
{"formula": "Mg4Sb2N", "space_group": "I4/mmm", "property": "Mössbauer parameters", "of": {"nucleus": "121Sb"}, "method": {"name": "r²SCAN", "program": "dft", "known_error": "In our tests its isomer shifts missed 16 measured ones by 0.5 mm/s on average, and its quadrupole couplings missed 83 measured ones of various elements, three of them Sb's, by 10% in the median."}, "notes": ["The parameters are for atoms at rest. Velocities are for the γ ray of 37.13 keV. The coupling is eQVzz, for the ground level's tabulated quadrupole moment Q of −543 mb (Stone, IAEA, INDC(NDS)-0833, 2021).", "The isomer shift is against InSb, from the density at the nucleus by a straight line that is fitted to the measured shifts of 16 sites. In our tests that line put InSb itself at +0.47 mm/s, and not at zero. How well it ranks similar crystals hasn't been tested.", "Spin–orbit coupling is left out, which can move the gradients at and beside Sb. In our tests it moved some heavy elements' by next to nothing, and Bi's in Bi₂Se₃ by over half."], "caution": "Some of these results are doubtful; see the notes after them.", "structure": {"cell": {"a": 4.308, "c": 14.584}, "sites": [["Mg", "4c", 0, 0.5, 0], ["Mg", "4e", 0, 0, 0.1476], ["Sb", "4e", 0, 0, 0.3476], ["N", "2a", 0, 0, 0]], "relaxed_in": "r²SCAN", "starting_structure": "a calculated one from the Alexandria database"}, "values": {"sites": {"Sb": {"isomer_shift_mm_per_s": 0.5, "quadrupole_coupling_mm_per_s": 1.23, "Vzz_1e21_V_per_m2": -2.81, "asymmetry": 0, "Vzz_axis": "along c (towards a neighbouring Mg)"}}}, "ground_state": {"method": "r²SCAN", "program": "dft", "energy_above_hull_meV_per_atom": 80, "magnetic_order": "none"}, "notes_on_the_results": {"notes": ["At Sb, a coarser mesh of k-points changes the quadrupole coupling by 0.07 mm/s.", "By Löwdin's projections, Sb's valence shell holds 1.83 s and 4.67 p electrons, of which the p orbital along the axis of Vzz holds 1.57 electrons, and the two across it 1.55 each on average. These counts move charge from anions to cations, so they compare only between sites with like neighbours, and to about 0.03 electron. In our tests an imbalance of under 0.2 electron followed the gradient poorly. In a few test crystals an s electron was worth about −19 mm/s of shift, and a p electron +1."]}, "run_times": {"this_property": ["r²SCAN single point with electric field gradients (7 atoms, 3,087 k-points): 10 s on 16 vCPUs (AMD EPYC).", "r²SCAN single point with electric field gradients (7 atoms, 1,728 k-points): 19 s on 4 vCPUs (AMD EPYC).", "r²SCAN single point (7 atoms, 800 k-points): 16 s on 4 vCPUs (AMD EPYC).", "Together these used 5.0 vCPU-minutes."]}}